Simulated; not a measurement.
{"formula": "C21H24O11", "space_group": "P1", "property": "relaxed structure and formation energy", "method": {"name": "r²SCAN+rVV10", "program": "dft", "known_error": "On molecular and organic crystals with hydrogen in our tests, none with a Hubbard U, it put 14 formation energies 0.1 eV per atom below their measured enthalpies, and made volumes 5% too small, on average. Its competing phases and elements may have used any of our builds. Put on one zero, their energies agreed within 0.13 meV per atom in nine of ten, but about one magnetic run in fifty ended in another state."}, "notes": ["DFT took every step of the relaxation. No distortion of lower symmetry was looked for, except any that an order of spins or orbitals brings, so the crystal may be unstable against one.", "The hull is built from a list of measured and predicted phases of these elements, in the same method. Most of those were relaxed by a learned potential and then loosely by DFT, which in a few left the potential's cell as it was.", "The formation energy leaves out zero-point energy, which matters with so much hydrogen.", "The cohesive energy is relative to free atoms, and not to free molecules.", "An organic compound can lie far above the hull and still keep, since its bonds change only over high barriers.", "The groups are judged by their atoms' distances, and leave out bonds to metals.", "A label such as C1 counts that element's sites, in the structure's order.", "The formation energy is relative to graphite, H₂ molecules and O₂ molecules.", "Our list of phases has no other structure of this formula, so none was compared.", "In a crystal of molecules, the gap in r²SCAN+rVV10 was typically 35 to 45% narrower than by G₀W₀ in our tests."], "values": {"formation_energy_eV_per_atom": -0.418, "energy_above_hull_meV_per_atom": 222, "cohesive_energy_eV_per_atom": 4.87, "band_gap_eV": 3.55, "gap_is_direct": true, "least_direct_gap_eV": 3.55, "density_g_per_cm3": 1.42, "volume_Å3_per_atom": 9.43, "magnetic_order": "none", "covalent_groups_of_non_metals_per_formula_unit": {"C21H24O11": 1}, "dimensions_of_bonding": 0, "is_polar": true, "nearest_neighbours_Å": {"C–H": 1.08, "C–O": 1.21, "C–C": 1.38}, "neighbours": {"C1, C3, C4 and C19": "1 H at 1.09 to 1.10 Å, 1 O at 1.43 Å and 2 C at 1.51 to 1.53 Å", "C2 and C14": "2 O at 1.21 to 1.35 Å and 1 C at 1.49 Å", "C5": "1 H at 1.11 Å, 1 O at 1.22 Å and 1 C at 1.46 Å (O–C–C 125°)", "C6 and C20": "2 O (1 at 1.21 and 1 at 1.36 Å) and 1 C at 1.49 Å", "C7, C9, C13 and C15": "3 H at 1.09 to 1.10 Å and 1 C at 1.49 Å", "C8": "1 H at 1.10 Å, 2 O at 1.40 and 1.41 Å and 1 C at 1.52 Å", "C10": "1 O at 1.37 Å and 2 C at 1.39 and 1.40 Å", "C11, C12, C16 and C17": "1 H at 1.08 Å and 2 C at 1.38 to 1.40 Å (C–C–C 119 to 121°)", "C18": "3 C (2 at 1.40 and 1 at 1.46 Å)", "C21": "2 H at 1.09 Å (109° apart), 1 O at 1.44 Å and 1 C at 1.51 Å (O–C–C 105°)", "H1, H2, H3, H4, H5, H6, H7, H8, H9, H10, H11, H12, H13, H14, H15, H16, H17, H18, H19, H20, H21, H22, H23 and H24": "1 C at 1.08 to 1.11 Å", "O1, O2, O5, O6, O9 and O10": "2 C at 1.34 to 1.44 Å (111 to 118° apart)", "O3, O4, O7, O8 and O11": "1 C at 1.21 to 1.22 Å"}, "lowest_mixture_of_other_formulas": [{"formula": "H2O", "space_group": "R-3", "share_of_atoms": 0.589, "formation_energy_eV_per_atom": -1.067, "structure_is_from": "the Materials Project"}, {"formula": "C", "share_of_atoms": 0.366}, {"formula": "CH4", "space_group": "I-43m", "share_of_atoms": 0.045, "formation_energy_eV_per_atom": -0.258, "structure_is_from": "the Materials Project"}], "energy_above_that_mixture_meV_per_atom": 222}, "structure": {"cell": {"a": 5.648, "b": 8.773, "c": 11.314, "alpha": 102.1, "beta": 92.63, "gamma": 104.29}, "sites": [["C", "1a", 0, 0, 0], ["C", "1a", -0.001, 0.5835, 0.4018], ["C", "1a", 0.023, 0.2454, 0.1638], ["C", "1a", 0.0678, 0.9201, 0.098], ["C", "1a", 0.0895, 0.2525, 0.6298], ["C", "1a", 0.1395, 0.6625, 0.026], ["C", "1a", 0.189, 0.6632, 0.5074], ["C", "1a", 0.2038, 0.0485, 0.208], ["C", "1a", 0.3364, 0.5794, 0.9969], ["C", "1a", 0.4554, 0.0442, 0.3786], ["C", "1a", 0.5093, 0.209, 0.434], ["C", "1a", 0.6052, 0.9487, 0.4048], ["C", "1a", 0.632, 0.3048, 0.818], ["C", "1a", 0.6492, 0.2578, 0.9363], ["C", "1a", 0.6922, 0.7416, 0.7068], ["C", "1a", 0.7163, 0.277, 0.5162], ["C", "1a", 0.8116, 0.0185, 0.4872], ["C", "1a", 0.8696, 0.183, 0.5435], ["C", "1a", 0.8732, 0.1302, 0.0494], ["C", "1a", 0.8982, 0.8596, 0.7917], ["C", "1a", 0.9009, 0.3712, 0.2244], ["H", "1a", 0.1642, 0.0528, 0.9606], ["H", "1a", 0.1502, 0.5947, 0.5781], ["H", "1a", 0.1927, 0.165, 0.6452], ["H", "1a", 0.1813, 0.7864, 0.5451], ["H", "1a", 0.2034, 0.3051, 0.1403], ["H", "1a", 0.2553, 0.4543, 0.9502], ["H", "1a", 0.3712, 0.6597, 0.482], ["H", "1a", 0.3772, 0.1199, 0.1849], ["H", "1a", 0.4676, 0.6422, 0.9441], ["H", "1a", 0.3889, 0.2808, 0.4126], ["H", "1a", 0.4396, 0.5816, 0.0817], ["H", "1a", 0.4848, 0.3633, 0.8119], ["H", "1a", 0.5319, 0.7906, 0.7098], ["H", "1a", 0.5623, 0.8224, 0.3586], ["H", "1a", 0.5928, 0.1944, 0.7462], ["H", "1a", 0.6384, 0.6285, 0.7366], ["H", "1a", 0.6886, 0.0753, 0.0701], ["H", "1a", 0.744, 0.7197, 0.6146], ["H", "1a", 0.7598, 0.4038, 0.5615], ["H", "1a", 0.7324, 0.3165, 0.26], ["H", "1a", 0.807, 0.3819, 0.8045], ["H", "1a", 0.8602, 0.4431, 0.1624], ["H", "1a", 0.9316, 0.9457, 0.5069], ["H", "1a", 0.9053, 0.8439, 0.1254], ["O", "1a", 0.053, 0.1505, 0.2495], ["O", "1a", 0.0756, 0.4721, 0.3239], ["O", "1a", 0.0933, 0.9289, 0.7642], ["O", "1a", 0.1597, 0.3942, 0.6839], ["O", "1a", 0.2318, 0.8252, 0.0541], ["O", "1a", 0.2518, 0.9684, 0.2975], ["O", "1a", 0.4982, 0.2541, 0.0089], ["O", "1a", 0.7988, 0.6087, 0.3883], ["O", "1a", 0.8333, 0.8804, 0.9067], ["O", "1a", 0.8561, 0.2102, 0.9523], ["O", "1a", 0.9246, 0.5976, 0.0277]], "relaxed_in": "r²SCAN+rVV10", "before_relaxation": {"source": "a measured one from the Crystallography Open Database", "space_group": "P1", "cell": {"a": 5.787, "b": 8.917, "c": 11.472, "alpha": 102.47, "beta": 93.48, "gamma": 102.78}, "sites": [["C", "1a", 0, 0, 0], ["C", "1a", 0.002, 0.5764, 0.4003], ["C", "1a", 0.0249, 0.2415, 0.1639], ["C", "1a", 0.0703, 0.9195, 0.0961], ["C", "1a", 0.078, 0.2422, 0.6236], ["C", "1a", 0.1407, 0.6643, 0.0259], ["C", "1a", 0.191, 0.659, 0.5034], ["C", "1a", 0.2084, 0.0453, 0.2049], ["C", "1a", 0.3257, 0.5806, 0.9814], ["C", "1a", 0.4569, 0.0399, 0.3739], ["C", "1a", 0.5059, 0.2013, 0.4306], ["C", "1a", 0.6078, 0.9459, 0.3982], ["C", "1a", 0.6306, 0.3034, 0.8234], ["C", "1a", 0.6456, 0.2538, 0.9393], ["C", "1a", 0.6951, 0.7407, 0.7115], ["C", "1a", 0.7084, 0.2663, 0.5122], ["C", "1a", 0.8087, 0.0129, 0.4797], ["C", "1a", 0.8616, 0.1737, 0.5375], ["C", "1a", 0.8748, 0.1285, 0.0513], ["C", "1a", 0.8943, 0.8598, 0.7938], ["C", "1a", 0.9033, 0.3653, 0.2264], ["H", "1a", 0.1449, 0.0465, 0.9645], ["H", "1a", 0.1709, 0.6028, 0.568], ["H", "1a", 0.1731, 0.1729, 0.6391], ["H", "1a", 0.177, 0.7678, 0.5331], ["H", "1a", 0.1822, 0.2945, 0.1423], ["H", "1a", 0.2509, 0.4683, 0.9476], ["H", "1a", 0.3487, 0.6604, 0.4763], ["H", "1a", 0.36, 0.1057, 0.1829], ["H", "1a", 0.4013, 0.6273, 0.9192], ["H", "1a", 0.4022, 0.2647, 0.4133], ["H", "1a", 0.4465, 0.5912, 0.0483], ["H", "1a", 0.4919, 0.3486, 0.8171], ["H", "1a", 0.5498, 0.78, 0.7146], ["H", "1a", 0.5727, 0.8368, 0.359], ["H", "1a", 0.6139, 0.2112, 0.7563], ["H", "1a", 0.6673, 0.6407, 0.7369], ["H", "1a", 0.7135, 0.0801, 0.0711], ["H", "1a", 0.7379, 0.7234, 0.6291], ["H", "1a", 0.7435, 0.3753, 0.5514], ["H", "1a", 0.7562, 0.315, 0.2566], ["H", "1a", 0.776, 0.3829, 0.8207], ["H", "1a", 0.8611, 0.4284, 0.1708], ["H", "1a", 0.9122, 0.9493, 0.4968], ["H", "1a", 0.9256, 0.8536, 0.1198], ["O", "1a", 0.0619, 0.1478, 0.2477], ["O", "1a", 0.0752, 0.4638, 0.3247], ["O", "1a", 0.0768, 0.9279, 0.7654], ["O", "1a", 0.144, 0.3803, 0.6761], ["O", "1a", 0.2272, 0.8234, 0.0497], ["O", "1a", 0.2565, 0.9657, 0.2932], ["O", "1a", 0.4988, 0.2482, 0.0086], ["O", "1a", 0.8064, 0.602, 0.3874], ["O", "1a", 0.8355, 0.8827, 0.9082], ["O", "1a", 0.8524, 0.2085, 0.9559], ["O", "1a", 0.94, 0.6025, 0.0375]]}}, "measured": ["Measured at 100 K: a = 5.787 Å, b = 8.917 Å, c = 11.472 Å, α = 102.47°, β = 93.48° and γ = 102.78° (Heidelberg et al., Acta Crystallographica E, 2011; COD 2229629). The relaxed volume is 5.7% smaller. In the measured cell, the relaxed fractional coordinates put every atom but H within 0.19 Å of its measured place, and every H within 0.43 Å. A measured place of H is often rough, above all where it was found with X-rays, which hardly see H and put it too near the atom that it is bonded to."], "notes_on_the_results": {"notes": ["Its volume ends 6% smaller than in the measured structure from which it began. The calculation leaves out thermal and zero-point expansion.", "The strongest bonds, judged by their lengths, form separate C₂₁H₂₄O₁₁ groups, and the shortest contact between those is H–O at 2.20 Å. Between atoms other than H it is C–O at 2.94 Å.", "No moments survive from a start with parallel spins.", "The band gap is direct, at the zone-boundary point k = (0.5, 0, 0). Here k is in the reciprocal axes of the conventional cell."]}, "run_times": {"relaxation_and_ground_state": ["The learned potential PET-MAD, first guess at the structure, which DFT may not use (56 atoms): 1.7 min on 4 vCPUs (AMD EPYC).", "r²SCAN+rVV10 single point, 2 runs (56 atoms, spin-polarised): 15 s (16 k-points) and 21 s (20 k-points) on 16 vCPUs (AMD EPYC).", "r²SCAN+rVV10 relaxation, 6 runs (56 atoms): from 25 s (16 k-points, 13 steps) to 37 s (84 k-points, 2 steps) on 16 vCPUs (AMD EPYC), summing to 3.1 min.", "r²SCAN+rVV10 single point with band energies, 2 runs (56 atoms, 24 k-points): 19 s (bands at 23 k-points) and 44 s (bands at 110 k-points) on 16 vCPUs (AMD EPYC).", "Together these used 83 vCPU-minutes."]}}